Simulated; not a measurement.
{"formula": "C12H24Al2F12N24Zn3", "space_group": "R-3", "property": "refractive index and optical absorption", "method": {"name": "r²SCAN+rVV10 by independent particles, moved to HSE06's gap, without excitons, local fields, phonons or spin–orbit coupling", "program": "dft", "known_error": "In our tests on three crystals of molecules or rare-gas atoms the refractive index was 6 to 9% too high, partly because their relaxed cells are denser than the measured ones."}, "notes": ["Local fields, which are strong in a molecule or a molecular ion, would lower the index most along its bonds, and can halve the birefringence.", "The onsets rest on HSE06's gap, which is too narrow in such crystals, and leave out excitons, which lower a real edge and so take back much of that error, or reverse it. In our two tests, that gap lay 0.3 and 0.4 eV above the measured edge of absorption.", "Coordinates of k are in the reciprocal axes of the conventional cell.", "The remaining notes are on the crystal's structure and ground state.", "In a crystal of molecules, the gap in r²SCAN+rVV10 was typically 35 to 45% narrower than by G₀W₀ in our tests."], "values": {"refractive_index_at_long_wavelengths": 1.59, "electronic_permittivity": 2.54, "refractive_index_at_589_nm": 1.61, "refractive_index_at_589_nm_by_polarisation": {"across c": 1.58, "along c": 1.68}, "birefringence_at_long_wavelengths": 0.103, "birefringence_at_589_nm": 0.108, "abbe_number": 43, "onset_of_direct_absorption_at_1_per_μm_eV": 5.63, "onset_above_band_gap_eV": 0.04, "onset_of_direct_absorption_at_10_per_μm_eV": 5.73, "direct_absorption_at_589_nm_per_μm": 0, "efficiency_of_an_ideal_solar_cell_0.5_μm_thick_by_direct_absorption_percent": 0.0}, "structure": {"cell": {"a": 12.471, "c": 17.267}, "sites": [["Zn", "3a", 0, 0, 0], ["Zn", "6c", 0, 0, 0.2071], ["Al", "6c", 0, 0, 0.3685], ["C", "18f", 0.0527, 0.5053, 0.7189], ["C", "18f", 0.0622, 0.4765, 0.8421], ["N", "18f", 0.0177, 0.5539, 0.2184], ["N", "18f", 0.0306, 0.4324, 0.9146], ["N", "18f", 0.042, 0.1572, 0.1501], ["N", "18f", 0.0662, 0.164, 0.0717], ["H", "18f", 0.0152, 0.4991, 0.6618], ["H", "18f", 0.0399, 0.2325, 0.2866], ["H", "18f", 0.0558, 0.5876, 0.0688], ["H", "18f", 0.0522, 0.8315, 0.552], ["F", "18f", 0.0516, 0.1315, 0.6986], ["F", "18f", 0.0557, 0.138, 0.4237]], "relaxed_in": "r²SCAN+rVV10", "starting_structure": "a measured one from the Crystallography Open Database"}, "ground_state": {"method": "r²SCAN+rVV10", "program": "dft", "energy_above_hull_meV_per_atom": 97, "magnetic_order": "none"}, "notes_on_the_results": {"notes": ["Every transition is moved up by 1.03 eV, which makes the least direct gap 5.62 eV, as in HSE06. The band gap in HSE06 is 5.60 eV, and without phonons nothing is absorbed between the two.", "The transition across r²SCAN+rVV10's least direct gap, at the zone-boundary point k = (0, 0.5, 1), is forbidden or nearly so: its Kane energy 2|p|²/m is under 0.01 eV. The first transition at that point whose mean Kane energy is 1 eV or more lies 0.30 eV higher.", "The polarisations' onsets lie close together: their spread, from where one reaches 1 per μm to where all do, is 0.01 eV.", "Up to 13 eV, the mean ε₂, smoothed by 0.1 eV, has 5 peaks, of which the lowest in energy and the most prominent are 2.0 at 5.9 eV, 2.5 at 6.9 eV, 1.9 at 8.2 eV and 2.7 at 9.1 eV."]}, "run_times": {"this_property": ["HSE06 single point with band energies (77 atoms, 2×2×2 k-mesh, bands at 1 k-point): 36 s on 16 vCPUs (Intel Xeon).", "r²SCAN+rVV10 single point with independent-particle optics (77 atoms, 3×3×3 k-mesh, 346 bands, k·p interpolation between the k-points): 45 s on 16 vCPUs (Intel Xeon).", "r²SCAN+rVV10 single point with independent-particle optics (77 atoms, 3×3×3 k-mesh, 1 k-point for the optics, 125 empty bands): 25 s on 16 vCPUs (AMD EPYC).", "Together these used 28 vCPU-minutes."]}}